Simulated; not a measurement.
{"formula": "V2RhC", "space_group": "R-3m", "property": "plasma frequency and Fermi velocity", "method": {"name": "r²SCAN", "program": "The DFT code and BoltzTraP2 26.3.1", "known_error": "In our tests on 28 metals, its plasma frequencies missed the measured ones by 13% in the median and were mostly too high, most of all in the magnets Fe and FeSn, at 1.7 and 2.6 times the measured."}, "notes": ["BoltzTraP2 interpolated the bands from 515 irreducible k-points. The sums over the Fermi surface are at 300 K, without spin–orbit coupling. The plasma frequency is Drude's, unscreened. All electrons are taken to have one mean free path λ, which isn't calculated. Correlations that make electrons heavier are left out."], "values": {"plasma_frequency_eV": 5.14, "rms_fermi_velocity_1e5_m_per_s": 3.64, "resistivity_times_mean_free_path_1e-16_ohm_m2": 7.74, "lowest_plasma_frequency_eV": 2.8, "highest_plasma_frequency_eV": 5.98, "resistivity_times_mean_free_path_along_best_axis_1e-16_ohm_m2": 5.88, "resistivity_times_mean_free_path_along_worst_axis_1e-16_ohm_m2": 21.0}, "structure": {"cell": {"a": 2.848, "c": 19.445}, "sites": [["V", "6c", 0, 0, 0.2248], ["Rh", "3a", 0, 0, 0], ["C", "3b", 0, 0, 0.5]], "relaxed_in": "r²SCAN", "starting_structure": "a calculated one from the Alexandria database"}, "ground_state": {"method": "r²SCAN", "program": "dft", "energy_above_hull_meV_per_atom": 25, "magnetic_order": "none"}, "notes_on_the_results": {"notes": ["The plasma frequency is 5.98 eV in the ab plane and 2.80 along c, with a root mean square of 5.14. On their own k-mesh, these sums have 0.87 states per eV and atom at the Fermi level.", "The resistivity times λ is 5.88 × 10⁻¹⁶ Ω m² in the ab plane and 21.0 along c, with a harmonic mean of 7.74."]}, "run_times": {"this_property": ["r²SCAN single point with band energies, 3 runs (4 atoms, 968 k-points): from 12 s (bands at 198 k-points) to 16 s (bands at 515 k-points) on 4 vCPUs (Intel Xeon), summing to 42 s.", "BoltzTraP2, band interpolation and Boltzmann transport, 2 runs (4 atoms, 4 bands): 7 s (198 irreducible k-points) and 8 s (515 irreducible k-points) on 4 vCPUs (AMD EPYC).", "Together these used 3.8 vCPU-minutes."]}}